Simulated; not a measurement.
{"film": "amorphous In–Ga–Zn oxide (In:Ga:Zn = 3:2:1)", "defect": "one added H", "method": "Plane-wave PAW DFT in VASP 6.6.1, with the potentials In_d, Ga_d_GW, Zn, O and H, at 450 eV, in a periodic amorphous cell of about 72 metal atoms, made self-consistent at the one k-point (¼, ¼, ¼). Each run begins with a rough one in PBEsol, which in a charged cell gives a BRMIX warning, as it starts from neutral atoms. Every run is a single point at a structure that r²SCAN relaxed in our DFT code, in a cell that a learned potential had quenched. A defect's structure is a minimum from a search about one site. It needn't be the lowest there, nor its charge the stable one. The cell has one defect for about 100 O, and a uniform background cancels any charge. Its O are matched to the perfect film's by the least movement, which also names any vacant site, and a distance from the defect is from the nearest of that site and its H. r²SCAN and LAK are meta-GGAs, and HSE06 is a screened hybrid. A quadrupole coupling, as NMR sees it, is C_Q = eQV_zz/h, where V_zz is the largest principal value in size of the electric field gradient at the nucleus, with the atoms at rest and no spin. η is that tensor's asymmetry, from 0 to 1, and near 1 the sign of C_Q means little. Q is 2.85783 for ²H, −25.58 for ¹⁷O, 772 for ¹¹⁵In, 107 for ⁷¹Ga and 122 for ⁶⁷Zn, in mb (Pyykkö, Mol. Phys. 116, 1328, 2018), the last good to 8%. The cores are frozen, so their polarisation is left out. The atoms described are any H, any hydroxyl's O, the nearest metal to any H on metal and, where electrons are trapped, the nearby metal or pair of metals whose spheres gain most s electrons in r²SCAN. Beside an H, those must also match the metals that hold the electrons in our DFT code. If that leaves no O or no metal, the most changed one is added, which is that within 4 Å whose 1s level the defect moves most, up or down. In, Ga and Zn count as bonded to O within 2.65, 2.35 and 2.5 Å, and to H within 2.45, 2.2 and 2.25, and H to O within 1.3.", "film's_making": "The film is modelled by 8 cubic, periodic and stoichiometric cells of 174 atoms, with no surface and no hydrogen of their own. A learned potential cooled each from a melt, at 10 K/ps from 1,900 to 700 K, at no pressure. r²SCAN relaxed the cells to zero pressure, though a cube keeps a shear stress of about 1 GPa, and aged them: it put a vacancy (neutral, and +2) or a proton at each O, or a hydride beside each metal atom, relaxed, undid that and relaxed again, and kept any form that was over 0.04 eV lower with no O–O or metal–metal bond. A wider search can still find lower ones. A sputtered or ALD film isn't made so, and its structure may differ.", "known_errors": "Against PySCF's r²SCAN with all electrons in 11 small molecules, the gradients at In, Ga and Zn were on average 10 to 12% too small with the usual potentials, and 2 to 4% with semicore ones, which free the next s and p shells. With either they were about 4% too small at O, and 3% too large at H. In four cells of amorphous InGaZnO₄, semicore potentials raised In's by 10%, Ga's by 9% and Zn's by 4%. No value here is corrected for that. In five defects' cells with the usual potentials, a cutoff of 600 eV or four k-points moved an element's in r²SCAN by under 1% on average. No larger cell was tried, and no second code has repeated a film.", "lab_check": "Against seven measured couplings of Zn, Ga and O in crystalline oxides and hydroxides, r²SCAN's median miss was 20%, which misses our bar of 15%, LAK's 20% and HSE06's 18%. r²SCAN's were 20 to 26% too small at three Ga, 43% at the one Zn, and up to 17% too large at three O. With semicore potentials, which we tried afterwards, its median miss was 18%. We found none at In or H, or in a film.", "series": "Quadrupole couplings: added H atoms in amorphous In–Ga–Zn oxide (In:Ga:Zn = 3:2:1)", "cell": {"name": "cell 7, site 111", "atoms_with_no_defect": "In36 Ga24 Zn12 O102", "side_Å": 13.07, "film's_density_g/cm³": 6.15}, "charge": "−1", "hydrogen_is": "a hydroxyl", "atoms_within_4_Å_of_the_defect_or_described_below,_by_their_numbers_in_this_cell,_xyz_in_Å": "H 174: 0.00 0.00 0.00; O 163: -0.88 -0.04 0.44; O 121: 1.88 -0.04 -0.53; O 91: -0.66 0.70 -2.15; Ga 38: -1.85 -0.52 -1.41; Ga 39: 1.91 -1.26 0.90; In 23: -1.44 1.91 1.02; O 141: 0.56 -2.43 1.16; O 111: -1.70 -2.25 -0.77; In 22: -1.57 -2.07 1.36; O 162: 1.90 -0.11 2.33; O 128: -0.10 1.67 2.65; Ga 46: 2.66 1.73 -0.83; In 4: 1.98 2.06 1.72; Zn 64: 0.17 -0.18 3.36; O 90: -3.31 0.55 -0.94; O 137: -0.80 3.39 -0.24; In 15: -0.47 2.79 -2.22; Ga 50: 3.04 -1.00 -1.76; O 80: 1.68 2.97 -1.92; O 119: -3.07 1.20 2.15; O 151: 3.35 -2.07 0.07; O 123: -1.34 -1.34 3.48", "about_this_form": ["Its H is bonded as at charge +1, and metals nearby trap the two further electrons. Except in Ga-rich films with no In, such forms nearly always lie over their site's form at +1 in HSE06, even with the Fermi level at the conduction edge."], "nuclei": [{"nucleus": "²H of atom 174", "is": "a hydroxyl's H", "neighbours_(and_how_many_O_each_metal_has)": "nearest O at 0.982 and 1.95 Å; its O has In at 2.11 Å (5 O), Ga at 2.15 Å (5 O), In at 2.33 Å (6 O)", "C_Q_MHz": {"r²SCAN": 0.242, "LAK": 0.24, "HSE06": 0.243}, "η": {"r²SCAN": 0.03, "LAK": 0.03, "HSE06": 0.03}}, {"nucleus": "¹⁷O of atom 163", "is": "a hydroxyl's O", "neighbours_(and_how_many_O_each_metal_has)": "In at 2.11 Å (5 O), Ga at 2.15 Å (5 O), In at 2.33 Å (6 O); H at 0.982 Å", "from_the_defect_Å": 0.98, "in_the_perfect_film": "Ga at 2.04 Å (5 O), Ga at 2.07 Å (5 O), In at 2.10 Å (6 O), In at 2.23 Å (6 O)", "moved_from_there_Å": 0.26, "in_the_perfect_film_in_r²SCAN": {"C_Q_MHz": -2.23, "η": 0.52}, "C_Q_MHz": {"r²SCAN": -5.76, "LAK": -6.07, "HSE06": -5.73}, "η": {"r²SCAN": 0.6, "LAK": 0.54, "HSE06": 0.64}}, {"nucleus": "¹¹⁵In of atom 4", "is": "a metal with a share of the trapped electrons", "neighbours": "O at 2.15, 2.25 and 2.32 Å; nearest metal Ga at 2.67 Å", "from_the_defect_Å": 3.34, "in_the_perfect_film": "O at 2.04, 2.11, 2.26, 2.31, 2.36 and 2.44 Å; nearest metal In at 2.94 Å", "moved_from_there_Å": 0.56, "s_electrons_gained_in_r²SCAN": 0.27, "in_the_perfect_film_in_r²SCAN": {"C_Q_MHz": -324, "η": 0.39}, "C_Q_MHz": {"r²SCAN": -425, "LAK": -437, "HSE06": -451}, "η": {"r²SCAN": 0.46, "LAK": 0.45, "HSE06": 0.45}}], "other_atoms_within_4_Å": {"columns": "the atom (and its neighbours), its distance from the defect in Å, C_Q in MHz in the perfect film in r²SCAN, the same here in r²SCAN, LAK and HSE06, and η here in r²SCAN", "rows": ["O 121 (Ga3, was InGa2) 1.95 6.07 3.78 3.54 3.89 0.71", "O 91 (In2Ga) 2.35 -3.79 -4.51 -4.25 -4.68 0.73", "Ga 38 (5 O) 2.38 -26.9 -22.3 -22.4 -23.1 0.90", "Ga 39 (4 O, was 5 O) 2.46 11.8 24.5 24.5 25.3 0.15", "In 23 (5 O, was 6 O) 2.60 229 -262 -260 -280 0.81", "O 141 (In2Ga) 2.74 5.16 5.48 5.03 5.76 0.44", "O 111 (In2Ga) 2.92 5.64 5.66 5.20 5.95 0.32", "In 22 (6 O) 2.93 -70 133 132 141 0.73", "O 162 (InGaZn2) 3.01 -1.63 -2.33 -2.29 -2.44 0.28", "O 128 (In3Zn) 3.14 2.70 -2.19 -2.13 -2.29 0.56", "Ga 46 (4 O) 3.29 -25.9 -9.2 -9.3 -9.8 0.79", "Zn 64 (4 O) 3.37 30.9 29.1 29.6 29.3 0.61", "O 90 (InGaZn, was In2GaZn) 3.48 3.22 3.94 3.62 4.15 0.62", "O 137 (In3) 3.49 5.64 5.95 5.50 6.27 0.18", "In 15 (5 O, was 6 O) 3.60 -199 -164 -162 -175 0.83", "Ga 50 (5 O, was 4 O) 3.65 22.7 -13.0 -13.1 -13.6 0.25", "O 80 (In2Ga2) 3.92 3.29 2.61 2.50 2.69 0.26", "O 119 (In2GaZn) 3.93 2.75 3.07 2.95 3.22 0.52", "O 151 (In2Ga2, was InGa2) 3.93 5.37 -1.45 -1.41 -1.47 0.80", "O 123 (In2Zn2) 3.96 -2.45 2.28 2.14 2.40 0.90"]}, "run_times": ["r²SCAN ground state, with core levels and field gradients, in VASP, 2 runs (174 to 175 atoms): 864 to 1,096 s each on 16 vCPUs (AMD EPYC, Intel Xeon).", "LAK ground state, with core levels and field gradients, in VASP (175 atoms): 1,104 s on 16 vCPUs (AMD EPYC).", "HSE06 ground state, with core levels and field gradients, in VASP (175 atoms): 3,546 s on 16 vCPUs (AMD EPYC)."]}